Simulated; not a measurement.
{"formula": "K3Ag3As2", "space_group": "R-3m", "property": "lattice thermal conductivity", "of": {"temperature_K": 600}, "method": {"name": "the phonons' Boltzmann equation with three-phonon, four-phonon and isotope scattering, and wave-like tunnelling between branches, on forces from r²SCAN+rVV10", "program": "The DFT code, phono3py 4.13 and FourPhonon 1.3, with our own scripts for the force constants", "known_error": "In our tests near 300 K, some in PBEsol, crystals that were too anharmonic for this method or had imaginary modes came out at 0.3 to 4 times the measured value."}, "notes": ["Wavevectors q are in the reciprocal axes of the conventional cell.", "The remaining notes are on the crystal's structure and ground state.", "The gap in r²SCAN+rVV10 is typically 20 to 30% too narrow, by our tests."], "caution": "Some of these results are doubtful; see the notes after them.", "values": {"conductivity_W_per_m_K": null}, "structure": {"cell": {"a": 5.909, "c": 21.313}, "sites": [["K", "3a", 0, 0, 0], ["K", "6c", 0, 0, 0.4089], ["Ag", "9d", 0.5, 0, 0.5], ["As", "6c", 0, 0, 0.2557]], "relaxed_in": "r²SCAN+rVV10", "starting_structure": "a measured one from the Crystallography Open Database"}, "ground_state": {"method": "r²SCAN+rVV10", "program": "dft", "energy_above_hull_meV_per_atom": 0, "magnetic_order": "none"}, "notes_on_the_results": {"notes": ["The conductivity isn't settled, since in displacements as large as thermal motion's at 600 K the cubic forces are 35.3% of the harmonic ones, and we trust force constants of the lattice at rest only up to 30%. The fitted force constants give no imaginary phonon.", "Its phonons' widths are on average 8.5% of their frequencies, where we trust this perturbation theory only up to 8%. Without four-phonon scattering, whose calculated rates are unsure once they are so high, the mean width would be 4.8%. The solution itself came to 0.52 W/(m K), as a mean over directions. That and the figures below may be far off, and count as no values. In our tests, crystals that were too anharmonic mostly came out at 0.4 to 0.9 times their measured conductivities, but CuI at 4 times. The force constants were fitted to the forces in 108 randomly displaced supercells, with Born charges found by perturbation theory with r²SCAN.", "By direction, the solution came to 0.55 W/(m K) in the plane of a and b, and 0.45 along c.", "The heat capacity is 1.53 MJ/(m³ K). In displacements as large as classical thermal motion's, the cubic forces are 35% of the harmonic ones. The strongest bonds set that figure, which says little of a loosely held atom. Over all the modes, most of which carry little heat, the phonons' widths are on average 8.5% of their frequencies, and would be 4.8% without four-phonon scattering. Four-phonon collisions make 23% of the scattering of those that carry the heat.", "Half of the heat is carried by phonons below 33 cm⁻¹, and nine tenths below 121, in a spectrum that reaches 252. Half is carried by free paths of over 5.0 nm, in modes that hold 1.3% of the heat capacity. Half is carried by phonons that are faster than 1.7 km/s, and half by those that live longer than 2.6 ps. These medians follow whichever modes still carry the heat, so more scattering can raise them.", "By frequency, in steps of 20 cm⁻¹ from zero, the shares of the heat are 26, 36, 16, 4, 3, 3, 4 and 1%, with 5% above 160. By branch, counted from the lowest at each wavevector, the first 6 carry 23, 29, 27, 0, 0 and 1%, and the other 18 together 19%.", "These are the 8 modes with the largest shares of the heat on this mesh of 1,521 wavevectors, each with its number of equivalent wavevectors, its frequency, speed and lifetime, and their joint share: branch 3 at q = (1/13, 0, 0), ×6, 17 cm⁻¹, 3.5 km/s, 10 ps, 4.4%; branch 2 at q = (1/13, 0, 0), ×6, 10 cm⁻¹, 2.2 km/s, 21 ps, 3.6%; branch 3 at q = (0, 0, 1/3), ×2, 18 cm⁻¹, 3.3 km/s, 15 ps, 2.3%; branch 3 at q = (0, 1/13, 1/3), ×6, 25 cm⁻¹, 3.2 km/s, 7.0 ps, 2.3%; branch 3 at q = (1/13, 0, 1/3), ×6, 22 cm⁻¹, 2.9 km/s, 6.7 ps, 1.9%; branch 1 at q = (1/13, 0, 0), ×6, 8 cm⁻¹, 1.9 km/s, 15 ps, 1.8%; branch 2 at q = (1/13, 0, 1/3), ×6, 16 cm⁻¹, 2.1 km/s, 11 ps, 1.7%; branch 2 at q = (0, 1/13, 1/3), ×6, 14 cm⁻¹, 2.1 km/s, 12 ps, 1.6%. The modes nearest Γ also stand for the longer waves that the mesh misses, so their shares, and those of the lowest frequencies, depend on the mesh. The four-phonon rates are sampled at random, so the lifetime and share of a mode that is scattered mostly that way can be far off.", "It would be 26% higher without four-phonon scattering, the same with one isotope of each element, and 1% higher by relaxation times. Tunnelling between modes gives 30% of it, or 0.15 W/(m K), which is left out of the shares of the heat above. Our own correction for the longest sound waves, which phono3py's mesh samples poorly, gives 7% of the conductivity. In grains of 100 nm, whose walls scatter every phonon, it is 0.48 W/(m K), or 92% as much. That includes 0.15 W/(m K) of tunnelling, which was calculated again with the walls' scattering added to the modes' widths. Of the heat in those grains, tunnelling aside, half is carried below 36 cm⁻¹ and nine tenths below 124, and the lowest three branches carry 77%. With tunnelling, the conductivity within such a grain is 0.52 W/(m K) along a, 0.52 along b and 0.40 along c. Tunnelling isn't calculated again for the mean values without four-phonon scattering and with one isotope of each element, but is held at 0.15 W/(m K).", "By the fitted force constants, the lowest optical mode at Γ is 64 cm⁻¹, with 88% of its kinetic energy on Ag; and the lowest mode of the waves that double the cell, at q = (0, 0, 3/2), is 29 cm⁻¹, moving the atoms mostly perpendicular to c, with 66% of its kinetic energy on Ag and 25% on As. Under 40 cm⁻¹ the fit can be off by tens of cm⁻¹, and can hide a weak instability. A mode can be low because its atoms are heavy, so these shares needn't show which atom is held most loosely.", "At 600 K its phonons are strongly damped. Heat then also shifts their frequencies, which is left out, and can change the value by a third or more.", "A separate calculation of its harmonic spectrum, by frozen waves, found no imaginary mode at its own wavevectors."]}, "run_times": {"this_property": ["Drawing of randomly displaced supercells: 1 s on 4 vCPUs (Intel Xeon).", "r²SCAN+rVV10 single point, 92 runs: from 11 s (32 atoms, 12 k-points) to 30 s (40 atoms, 18 k-points) on 16 vCPUs (AMD EPYC), summing to 24 min.", "r²SCAN+rVV10 single point, 20 runs (24 atoms): from 19 s (9 k-points) to 31 s (12 k-points) on 4 vCPUs (AMD EPYC), summing to 8.6 min.", "r²SCAN DFPT permittivity and Born charges with their ground state (8 atoms, 128 k-points, further k-points of its own for the field's response): 22 s on 16 vCPUs (AMD EPYC).", "phono3py and FourPhonon, phonon Boltzmann transport with three-phonon scattering and randomly sampled four-phonon processes, after a fit of force constants to given forces (8 atoms, 1,521 three-phonon q-points): 3.3 min on 16 vCPUs (Intel Xeon).", "Together these used 8.1 vCPU-hours."]}}